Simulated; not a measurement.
{"material": "amorphous Si₆₄Al₃₆ oxide", "family": "silicate glasses and oxynitrides", "design": {"base": "Al", "second": "Si", "second_percent": 64, "third": null, "third_percent": 0, "fourth": null, "fourth_percent": 0, "nitrogen": 0}, "nominal_atomic_percent": {"Al": 12.77, "O": 64.54, "Si": 22.7}, "method": "One cell of this glass, which learned potentials quenched from the melt and DFT then relaxed. One cell's values scatter about the glass's. Springs kept the hot anions from pairing. So fast a quench leaves more disorder than a real glass has, and the composition may really crystallise or unmix. VASP then calculated the cells in r²SCAN+rVV10 at one k-point, without spin. A cell counts as relaxed if no force is over 0.15 eV/Å. A learned potential proposes how the ions follow a strain or a field, and directions in which it slides are pinned. That can leave one cell's modulus a fifth too high. The moduli are Voigt's averages, an upper bound. Neighbours are counted within 1.32 times the cation's usual distance to its three nearest anions, and their means are over the cations. The mean bond length averages each kind of bond's median. The formation energy is from the elements' crystals and molecules, whose runs had their own cutoff and k-meshes, with no correction. The electrons' responses are plain r²SCAN's. The spectrum is of independent electrons on a finer mesh, with the empty bands raised by HSE06's shift. Tauc's line is fitted where α is 30,000 to 200,000 per cm, and no gap is given where it ends well below the cells' lowest transitions. The index is at 633 nm, from ε∞ in a finite field, with that spectrum's dispersion.", "check_against_measurements": {"summary": "Against measurements on dense films and bulk glasses of oxides and oxynitrides, this method's mean error, and its root-mean-square error in a change, were: density 1% low and 5% (45 cases); Young's modulus 18% low and 21% (29 cases); index 1% high and 3% (34 cases); dielectric constant κ 3% low and 37% (76 cases); Tauc gap 13% low and 23% (31 cases, and 1 with no value). Over amorphous materials of all sorts, they were 1% high and 2% for 50 bond lengths, and 1% high and 13% for 53 coordination numbers. No formation energy or thermal conductivity was compared.", "properties": {"density": {"bar": "met", "least_change_taken_as_resolved": "12%"}, "Young's modulus": {"bar": "missed, with an error in a change of 21% (23% among films), against a bar of 11% and 64% for predicting no change", "least_change_taken_as_resolved": "26%"}, "refractive index": {"bar": "missed, with an error in a change of 4.1% among films, against a bar of 3.5% and 19% for predicting no change", "least_change_taken_as_resolved": "7%"}, "dielectric constant κ": {"bar": "missed, with an error in a change of 37% (45% among films), against a bar of 15% and 90% for predicting no change", "least_change_taken_as_resolved": "57%"}, "Tauc gap": {"bar": "missed, with an error in a change of 23%, against a bar of 9% and 39% for predicting no change", "least_change_taken_as_resolved": "26%"}, "mean bond length": {"bar": "missed, with an error in a change of 2.7% among films, against a bar of 2% and 22% for predicting no change", "least_change_taken_as_resolved": "4%"}, "mean coordination number": {"bar": "missed, with an error in a change of 13% (15% among films), against a bar of 10% and 69% for predicting no change", "least_change_taken_as_resolved": "17%"}}}, "atoms_in_the_cell": {"Al": 12, "O": 62, "Si": 22}, "density_g_per_cm3": 2.424, "youngs_modulus_gpa": 66.008, "mean_coordination": 4.059, "mean_bond_length_angstrom": 1.671, "formation_energy_ev_per_atom": -2.99, "static_dielectric_constant": 5.099, "refractive_index": 1.516, "tauc_gap_ev": 6.484, "bulk_modulus_gpa": 36.507, "shear_modulus_gpa": 27.534, "electronic_dielectric_constant": 2.273, "hse06_gap_between_levels_at_gamma_ev": 5.893, "failures": [], "structure_from_the_learned_potential": {"cubic_cell_side_angstrom": 11.096, "positions_angstrom": {"Al": [[3.284, 9.345, 4.277], [6.851, 3.698, 1.29], [3.115, 8.347, 1.147], [5.229, 6.589, 4.962], [5.479, 2.899, 8.52], [7.413, 9.699, 7.215], [3.371, 1.121, 10.638], [4.537, 5.888, 2.212], [0.801, 7.743, 9.837], [2.945, 9.476, 9.263], [10.809, 4.352, 3.768], [3.957, 1.554, 4.462]], "O": [[4.173, 10.45, 10.115], [6.766, 5.817, 4.73], [6.943, 2.378, 7.316], [0.972, 6.1, 9.281], [6.222, 10.505, 8.216], [1.225, 8.697, 8.373], [7.762, 8.289, 10.679], [2.788, 3.959, 2.472], [2.313, 9.021, 5.65], [8.134, 1.505, 9.48], [4.178, 3.448, 7.579], [2.256, 8.566, 10.682], [5.71, 7.239, 9.245], [3.513, 5.838, 8.714], [8.1, 6.134, 9.375], [5.071, 2.07, 5.648], [4.41, 1.997, 2.874], [2.769, 0.339, 1.016], [7.389, 3.251, 4.835], [2.727, 10.572, 7.907], [4.69, 9.036, 1.426], [5.009, 6.61, 6.65], [3.661, 8.323, 8.021], [2.089, 1.399, 9.503], [7.802, 4.563, 2.581], [2.2, 1.725, 6.819], [0.379, 10.469, 1.294], [9.186, 0.517, 0.508], [3.216, 6.683, 1.514], [4.027, 5.538, 4.009], [1.751, 4.27, 7.37], [2.404, 9.388, 2.658], [3.766, 2.653, 0.292], [6.499, 9.678, 3.199], [7.008, 0.665, 4.91], [6.674, 10.94, 10.79], [7.822, 8.227, 7.972], [0.209, 0.337, 7.967], [10.396, 4.578, 2.036], [9.48, 1.909, 7.045], [8.186, 4.467, 0.241], [4.61, 8.139, 4.056], [5.968, 6.923, 2.355], [8.935, 10.499, 6.986], [4.405, 10.816, 4.492], [9.379, 5.004, 4.569], [6.371, 4.019, 9.537], [6.436, 9.39, 5.792], [1.225, 5.134, 4.214], [1.484, 0.624, 3.409], [10.981, 2.65, 4.037], [5.216, 4.265, 1.68], [9.914, 0.396, 3.038], [8.953, 6.738, 1.347], [2.965, 3.289, 5.07], [1.923, 6.752, 6.842], [9.168, 9.272, 1.604], [10.89, 0.369, 5.418], [7.105, 2.094, 0.867], [10.446, 8.048, 10.691], [8.849, 3.813, 8.693], [5.05, 1.482, 9.439]], "Si": [[5.566, 8.468, 2.614], [7.78, 0.997, 11.004], [7.852, 4.617, 9.668], [2.183, 8.336, 7.084], [2.67, 4.554, 3.987], [3.964, 3.073, 1.78], [7.84, 4.734, 4.323], [10.144, 0.408, 6.845], [7.327, 7.551, 9.292], [9.117, 8.109, 0.472], [4.57, 6.918, 8.142], [9.906, 10.706, 1.628], [1.777, 0.746, 8.079], [2.819, 3.211, 6.792], [11.056, 1.077, 3.989], [1.764, 10.822, 2.044], [5.609, 11.029, 9.562], [6.644, 2.081, 5.633], [9.037, 5.181, 1.557], [6.126, 10.401, 4.62], [8.442, 2.351, 8.153], [1.982, 5.697, 8.11]]}}, "structure_relaxed_by_dft": {"cubic_cell_side_angstrom": 10.982, "positions_angstrom": {"Al": [[3.253, 9.174, 4.206], [6.79, 3.631, 1.242], [3.078, 8.238, 1.106], [5.205, 6.552, 4.957], [5.398, 2.929, 8.462], [7.301, 9.611, 7.094], [3.377, 1.164, 10.485], [4.549, 5.838, 2.177], [0.722, 7.673, 9.758], [2.868, 9.375, 9.14], [10.753, 4.345, 3.787], [3.763, 1.457, 4.363]], "O": [[4.133, 10.324, 9.915], [6.743, 5.838, 4.659], [6.799, 2.394, 7.239], [0.888, 6.01, 9.272], [6.105, 10.579, 7.935], [1.13, 8.57, 8.264], [7.603, 8.162, 10.808], [2.722, 3.949, 2.456], [2.263, 8.807, 5.543], [8.111, 1.502, 9.329], [4.124, 3.454, 7.485], [2.188, 8.487, 10.564], [5.597, 7.149, 9.268], [3.439, 5.725, 8.727], [8.034, 6.13, 9.331], [4.88, 1.948, 5.58], [4.33, 1.971, 2.824], [2.864, 0.341, 0.982], [7.168, 3.234, 4.775], [2.632, 10.408, 7.739], [4.649, 8.952, 1.333], [4.977, 6.476, 6.65], [3.583, 8.19, 7.944], [2.078, 1.366, 9.362], [7.734, 4.47, 2.552], [2.17, 1.672, 6.671], [0.453, 10.444, 1.284], [9.119, 0.473, 0.47], [3.198, 6.588, 1.489], [4.041, 5.503, 3.97], [1.656, 4.129, 7.414], [2.393, 9.262, 2.602], [3.644, 2.721, 0.244], [6.473, 9.599, 3.1], [6.904, 0.632, 4.889], [6.652, 10.761, 10.537], [7.665, 8.301, 8.104], [0.138, 0.373, 7.906], [10.347, 4.43, 2.05], [9.312, 1.87, 6.84], [8.181, 4.391, 0.233], [4.607, 8.025, 3.953], [5.993, 6.856, 2.21], [8.847, 10.317, 6.799], [4.336, 10.638, 4.399], [9.284, 4.893, 4.566], [6.316, 4.012, 9.493], [6.359, 9.183, 5.675], [1.226, 5.244, 4.173], [1.667, 0.664, 3.427], [0.098, 2.683, 4.139], [5.176, 4.213, 1.658], [9.932, 0.556, 2.988], [8.968, 6.644, 1.465], [2.888, 3.335, 5.027], [1.881, 6.582, 6.819], [9.155, 9.205, 1.742], [10.879, 0.304, 5.355], [7.018, 2.024, 0.81], [10.278, 8.037, 10.617], [8.751, 3.824, 8.512], [4.99, 1.511, 9.39]], "Si": [[5.562, 8.385, 2.497], [7.725, 0.95, 10.825], [7.811, 4.6, 9.566], [2.106, 8.179, 7.0], [2.643, 4.589, 3.95], [3.888, 3.068, 1.747], [7.742, 4.676, 4.282], [10.022, 0.377, 6.723], [7.198, 7.517, 9.367], [9.025, 8.035, 0.617], [4.493, 6.798, 8.131], [9.871, 10.649, 1.638], [1.723, 0.722, 7.946], [2.761, 3.177, 6.711], [0.104, 1.121, 3.994], [1.856, 10.736, 2.014], [5.542, 10.932, 9.36], [6.451, 2.045, 5.574], [9.003, 5.073, 1.575], [6.047, 10.254, 4.541], [8.336, 2.353, 7.992], [1.905, 5.567, 8.122]]}}, "run_times": ["melt and quench on the learned potential PET-MAD-S 1.6 (with VASP's single points, to correct its pressure), 4 runs (96 to 104 atoms): 6,552 to 7,646 s each on 4 vCPUs (AMD EPYC).", "r²SCAN+rVV10 relaxation in VASP, 6 runs (96 to 104 atoms): 175 to 389 s each on 16 vCPUs (AMD EPYC, Intel Xeon).", "r²SCAN response to a field in VASP, 4 runs (96 to 104 atoms): 804 to 1,397 s each on 16 vCPUs (AMD EPYC, Intel Xeon).", "r²SCAN response to a field in VASP (again, by damped steps, as the Born charges had missed their sum rule), 3 runs (96 to 104 atoms): 1,145 to 2,626 s each on 16 vCPUs (AMD EPYC).", "r²SCAN+rVV10 force constants in VASP, 4 runs (96 to 104 atoms): 423 to 732 s each on 16 vCPUs (AMD EPYC, Intel Xeon).", "r²SCAN+rVV10 elastic constants in VASP, 6 runs (96 to 104 atoms): 600 to 1,135 s each on 16 vCPUs (AMD EPYC, Intel Xeon).", "HSE06 levels in VASP, 4 runs (96 to 104 atoms): 95 to 136 s each on 16 vCPUs (AMD EPYC).", "r²SCAN optical spectrum in VASP, 4 runs (96 to 104 atoms): 308 to 836 s each on 16 vCPUs (AMD EPYC).", "melt and quench on the learned potential PET-MAD-S 1.6, 2 runs (99 atoms): 3,842 to 4,016 s each on 4 vCPUs (AMD EPYC, Intel Xeon)."]}